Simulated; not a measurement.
{"formula": "Y3Pt4Zn2", "space_group": "C2/m", "property": "orbital make-up of the electronic states", "method": {"name": "r²SCAN, with Löwdin's projections of the states", "program": "our DFT code", "known_error": "In our tests on 61 crystals, our DFT code and VASP agreed within 0.05 eV on a centre and 1 point on a share nine times in ten, but another choice of orbitals often changes a share by 10 to 60% of itself, and typically moves a centre by 0.1 eV, or by 0.3 for an early metal's d and 0.7 for a metal's p."}, "notes": ["Our DFT code projects the states on free atoms' orbitals, made orthogonal by Löwdin's method, and our own script averages over energy, so counts and shares are approximate.", "A shell's centre is the mean energy of the middle 80% of its filled states, over all its element's atoms, and its marks are the means around their 10% and 90% points. Its count includes its share of the bonds, so a formally empty shell has one too.", "In our tests against measurement (in arXiv:1505.05245 and arXiv:2007.11150), r²SCAN put the d states of Zn and Cd 1.6 to 3.2 eV too high.", "Energies are from the Fermi level, and states are counted down to −12 eV, or −17 for Y 4d and Zn 3d. A shell may have gaps between its marks, so its centre is a mean and needn't be a level. Weight in a distant band can pull a mark far out, and the centre too.", "Densities of states are of both spins, and are converged to about 5%, except beside narrow peaks and in dips. Those at the Fermi level are averaged over about 0.1 eV, so beside a steep edge they take in its tail.", "The d shell of Y is wide enough to take in part of the neighbours' states, so its weight in the filled states and at the Fermi level can be too high.", "These states are calculated without spin–orbit coupling, which would split Pt 5d."], "caution": "Some of these results are doubtful; see the notes after them.", "structure": {"cell": {"a": 10.989, "b": 4.199, "c": 8.633, "beta": 115.91}, "sites": [["Y", "2a", 0, 0, 0], ["Y", "4i", 0.3611, 0, 0.3045], ["Pt", "4i", 0.0797, 0, 0.4124], ["Pt", "4i", 0.2912, 0, 0.9316], ["Zn", "4i", 0.3356, 0, 0.6686]], "relaxed_in": "r²SCAN", "starting_structure": "a calculated one from the Alexandria database"}, "values": {"filled_shells": {"Y 4d": {"electrons_per_atom": 2.0, "centre_eV": -3.0, "lower_mark_eV": -5.6, "upper_mark_eV": -0.4}, "Pt 5d": {"electrons_per_atom": 9.2, "centre_eV": -3.37, "lower_mark_eV": -4.8, "upper_mark_eV": -2.0}, "Zn 3d": {"electrons_per_atom": 10.0, "centre_eV": -7.35, "lower_mark_eV": -7.5, "upper_mark_eV": -6.7}}, "states_at_the_fermi_level_per_eV_per_atom": 0.53, "mean_states_per_eV_per_atom_in_ranges_from_the_fermi_level": {"−1.5 to 0 eV": 0.37, "−0.3 to 0 eV": 0.46, "0 to 0.3 eV": 0.6, "0 to 1.5 eV": 0.62}, "shares_at_the_fermi_level_percent": {"Y 4d": 45, "Pt 5d": 15, "the rest": 40}, "states_at_the_fermi_level_per_eV_per_atom_of_its_element": {"Y 4d": 0.72, "Pt 5d": 0.18, "Zn 3d": 0.009}}, "ground_state": {"method": "r²SCAN", "program": "our DFT code", "energy_above_hull_meV_per_atom": 47, "magnetic_order": "none"}, "notes_on_the_results": {"notes": ["Within 1.5 eV of the Fermi level the density of states, per eV and atom and averaged over about 0.1 eV, is highest (0.76) at +1.30 eV. Within 1.5 eV of the Fermi level it is lowest (0.33) at −0.75 eV.", "The rest of the states lies in shells that aren't named, such as most elements' outer s, or in no orbital, as between the atoms. At the Fermi level it is so large that the named shells are a poor description. Most metals' empty p shells aren't projected on, so their neighbours' counts and shares take in part of that weight."]}, "run_times": {"this_property": ["Our DFT code, r²SCAN single point with density of states (9 atoms, 10×10×10 k-mesh, 18×18×18 k-mesh for the density of states): 74 s on 16 vCPUs (AMD EPYC)."]}}